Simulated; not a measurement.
{"formula": "Sr4OF6", "space_group": "P4_2/nmc", "property": "large polarons", "method": {"name": "r²SCAN, by Fröhlich's model and Feynman's solution of it, from the band masses, the Born charges and the vibrations at Γ", "program": "dft", "known_error": "In our tests on six simple semiconductors and halides, the electrons' coupling lay within 20% of the value that follows from measurements in five (listed by Devreese, arXiv:cond-mat/0004497) and was half of it in CuCl (whose measured phonon we took from memory), and holes, edges of d or f bands and compounds of Pb, Bi or Po weren't tested."}, "notes": ["Masses are in electron masses, at the polar phonons' energy from each band edge, and α is the Fröhlich coupling. The model leaves out short-range forces, which can trap a carrier whatever its α.", "The remaining notes are on the crystal's structure and ground state.", "The gap of a halide in r²SCAN is typically 25 to 35% too narrow, by our tests."], "structure": {"origin_choice": 2, "cell": {"a": 8.14, "c": 5.828}, "sites": [["Sr", "8g", 0.25, 0.0051, 0.046], ["O", "2a", 0.75, 0.25, 0.75], ["F", "4d", 0.25, 0.25, 0.2927], ["F", "8f", 0.5306, 0.4694, 0.25]], "relaxed_in": "r²SCAN", "starting_structure": "a calculated one from the Open Quantum Materials Database"}, "values": {"electron_frohlich_coupling": 3.64, "electron_polaron_binding_meV": 186, "electron_polaron_mass_m_e": 1.3, "hole_frohlich_coupling": null, "hole_polaron_binding_meV": null, "hole_polaron_mass_m_e": null, "mean_longitudinal_polar_phonon_meV": 48}, "ground_state": {"method": "r²SCAN", "program": "dft", "energy_above_hull_meV_per_atom": 36, "magnetic_order": "none"}, "notes_on_the_results": {"notes": ["ε∞ is 2.30 and ε₀ is 6.83, and 1/ε∞ − 1/ε₀, as a mean over directions, is 0.289. The longitudinal polar modes that screen most lie between 35 and 57 meV.", "Electrons, at Γ: the conductivity mass is 0.56, and α uses ⟨√m⟩² = 0.56. Summed over the polar modes, α is 3.64, and with a mean phonon of 48 meV the length √(ħ/2mω) is 11.9 Å. The polaron is bound by 186 meV, and its mass is 1.3.", "Holes, at Γ: their bands are flat in some direction, so they have no mass, and the model doesn't apply."]}, "run_times": {"this_property": ["r²SCAN DFPT Γ-point phonons, permittivity and Born charges with their ground state (22 atoms, 24 k-points, further k-points of its own for the field's response): 46 s on 16 vCPUs (Intel Xeon).", "r²SCAN single point with band energies (22 atoms, 24 k-points, bands at 49 k-points): 9 s on 16 vCPUs (Intel Xeon).", "Together these used 15 vCPU-minutes."]}}